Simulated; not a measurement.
{"formula": "La4AgAl", "space_group": "P2_1/m", "property": "electric field gradients and quadrupole couplings", "method": {"name": "r²SCAN", "program": "dft", "known_error": "In our tests on 74 crystals, 83 quadrupole couplings of various elements lay typically 10% from the measured ones, and within 25% four times in five, though small ones can be far off."}, "notes": ["The gradients are for atoms at rest. Vzz is the tensor's principal value of largest size. A coupling is the size of eQVzz/h, for the isotope's tabulated quadrupole moment Q (Stone, IAEA, INDC(NDS)-0833, 2021). A site's number counts its element's sites in the structure's order.", "At La1, La2, La3 and Ag, a coarser mesh of k-points may change the gradient by up to a quarter, or by 0.04 × 10²¹ V/m² where it is small."], "caution": "Some of these results are doubtful; see the notes after them.", "values": {"sites": {"La1": {"Vzz_1e21_V_per_m2": 6.87, "asymmetry": 0.19, "isotope": "139La", "quadrupole_coupling_size_MHz": 34.2, "highest_NQR_line_MHz": 7.3}, "La2": {"Vzz_1e21_V_per_m2": -4.26, "asymmetry": 0.26, "isotope": "139La", "quadrupole_coupling_size_MHz": 21.2, "highest_NQR_line_MHz": 4.52}, "La3": {"Vzz_1e21_V_per_m2": 5.7, "asymmetry": 0.8, "isotope": "139La", "quadrupole_coupling_size_MHz": 28.4, "highest_NQR_line_MHz": 5.66}, "Ag": {"Vzz_1e21_V_per_m2": 12.4, "asymmetry": 0.63}, "Al": {"Vzz_1e21_V_per_m2": 0.54, "asymmetry": 0.83, "Vzz_axis": "along b", "isotope": "27Al", "quadrupole_coupling_size_MHz": 1.92, "highest_NQR_line_MHz": 0.523}}}, "structure": {"cell": {"a": 5.477, "b": 7.275, "c": 9.294, "beta": 96}, "sites": [["La", "2e", 0.1978, 0.25, 0.0661], ["La", "2e", 0.7787, 0.25, 0.6112], ["La", "4f", 0.3007, 0.518, 0.714], ["Ag", "2e", 0.6821, 0.25, 0.9373], ["Al", "2e", 0.2362, 0.25, 0.4147]], "relaxed_in": "r²SCAN", "starting_structure": "a guess, made by putting other elements into a known structure and scaling its cell"}, "ground_state": {"method": "r²SCAN", "program": "dft", "energy_above_hull_meV_per_atom": 35, "magnetic_order": "none"}, "notes_on_the_results": {"notes": ["By Löwdin's projections, Al's p orbital along the axis of Vzz holds 0.78 electrons, and the two across it 0.75 each on average. These counts move charge from anions to cations, so they compare only between sites with like neighbours, and to about 0.03 electron. In our tests an imbalance of under 0.2 electron followed the gradient poorly.", "Where the asymmetry is near 1, Vzz's sign and axis say little."]}, "run_times": {"this_property": ["r²SCAN single point with electric field gradients, 2 runs (12 atoms): 15 s (540 k-points) and 18 s (270 k-points) on 16 vCPUs (AMD EPYC).", "r²SCAN single point (12 atoms, 270 k-points): 22 s on 16 vCPUs (AMD EPYC).", "Together these used 15 vCPU-minutes."]}}